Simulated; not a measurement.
{"formula": "EuB6", "space_group": "Pm-3m", "property": "relaxed structure and ground state", "method": {"name": "RPBE", "program": "dft", "in_general": "The crystal is relaxed with density functional theory in a plane-wave PAW code, using RPBE, a GGA functional, with spin. DFT starts from a learned potential's guess (PET-MAD or PET-OMat) where that lies near the starting structure, and from the starting structure too where the guess goes far. A few collinear magnetic orders are tried wherever a moment survives, and the relaxation keeps the starting symmetry unless such an order lowers it. All this is at 0 K, for perfectly ordered crystals, without zero-point energy, spin–orbit coupling, a Hubbard U or long-range dispersion forces."}, "notes": ["Eu's 4f electrons are in the valence. Functionals often place such levels poorly, and we haven't tested RPBE on them."], "caution": "Some of these results are doubtful; see the notes after them.", "values": {"volume_Å3_per_atom": 10.49, "density_g_per_cm3": 4.9, "formation_energy_eV_per_atom": -0.472, "band_gap_eV": 0.0, "magnetic_order": "ferromagnetic", "net_spin_moment_μB_per_formula_unit": 6.84, "largest_atomic_spin_moment_μB": 6.69}, "structure": {"cell": {"a": 4.188}, "sites": [["Eu", "1a", 0, 0, 0], ["B", "6f", 0.2014, 0.5, 0.5]], "relaxed_in": "RPBE", "starting_structure": "a measured one from the Crystallography Open Database", "before_relaxation": {"space_group": "Pm-3m", "cell": {"a": 4.19}, "sites": [["Eu", "1a", 0, 0, 0], ["B", "6f", 0.2043, 0.5, 0.5]]}}, "measured": ["Measured at an unlisted temperature: a = 4.190 Å (Tarascon et al., Solid State Communications, 1981; COD 1008905). The relaxed volume is 0.1% smaller. In the measured cell, the relaxed fractional coordinates put every atom within 0.02 Å of its measured place."], "notes_on_the_results": {"notes": ["Relaxed EuB₆: space group Pm-3m, 7 atoms in the primitive cell, 10.49 Å³ per atom, 4.90 g/cm³", "Neighbours: Eu has 24 B at 3.08 Å. B has 5 B (1 at 1.69 and 4 at 1.77 Å) and 4 Eu at 3.08 Å.", "Formation energy: −0.472 eV per atom, from hcp Eu (space group P6_3/mmc, ferromagnetic in RPBE; RPBE puts this form 24 meV per atom lower than bcc Eu) and α-rhombohedral B (space group R-3m).", "Magnetism: undecided, since the lowest states are too close to rank with confidence. One has opposed spins and no net moment, and the results here are for another, which is ferromagnetic, with a net moment of 6.84 μB per formula unit (μ₀M = 1.085 T). The moments within atomic spheres, whose radii are about 0.4 of each atom's shortest bond and so grow with it, are Eu 6.69 μB.", "This is the lowest state found from four collinear starts. On the structure relaxed from parallel spins, rougher runs with fewer k-points give the states these energies in meV per Eu, by the share of Eu–Eu pairs that are opposed: parallel, 0; 2/3 at 4.19 Å, +0.4; 1/3 at 4.19 Å, +2.4; all at 4.19 Å, +7.0. With the full k-points, and relaxed only where that promised a gain, the best other state lies 3.8 meV per Eu higher.", "Band gap (RPBE): none, so it is a metal. Its electrons could fill whole bands, but these overlap the next by at least 0.76 eV. The density of states at the Fermi level, averaged over about 0.1 eV, is 0.30 per eV per atom. Its spin polarisation is 85%, in favour of the majority spin."]}, "run_times": {"this_calculation": ["RPBE single point, 8 runs (spin-polarised): from 2 s (7 atoms, 128 k-points) to 20 s (14 atoms, 686 k-points) on 4 vCPUs, summing to 44 s.", "RPBE relaxation (7 atoms, 9×9×9 k-mesh, spin-polarised, 5 steps): 15 s on 4 vCPUs (AMD EPYC).", "RPBE single point with band energies (7 atoms, 1,372 k-points, bands at 118 k-points, spin-polarised): 6 s on 4 vCPUs (AMD EPYC).", "Together these used 4.3 vCPU-minutes."]}}